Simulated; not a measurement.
{"formula": "Ge3BrCl5", "space_group": "C2/m", "property": "relaxed structure and formation energy", "method": {"name": "r²SCAN+rVV10", "program": "dft"}, "notes": ["A learned potential took the relaxation's first steps, and DFT finished it. No distortion of lower symmetry was looked for, except any that an order of spins or orbitals brings, so the crystal may be unstable against one.", "The hull is built from a list of measured and predicted phases of these elements, in the same method. Most of those were relaxed by a learned potential and then loosely by DFT, which in a few left the potential's cell as it was.", "A label such as Ge1 counts that element's sites, in the structure's order.", "Our list of phases has no other structure of this formula, so none was compared.", "The gap of a halide in r²SCAN+rVV10 is typically 25 to 35% too narrow, by our tests."], "structure": {"cell": {"a": 12.028, "b": 8.922, "c": 10.323, "beta": 117.42}, "sites": [["Ge", "2a", 0, 0, 0], ["Ge", "2c", 0, 0, 0.5], ["Ge", "4i", 0.3342, 0, 0.3281], ["Ge", "4i", 0.3385, 0, 0.8275], ["Br", "4i", 0.1025, 0, 0.3047], ["Cl", "4g", 0, 0.2941, 0], ["Cl", "4i", 0.2435, 0, 0.0704], ["Cl", "4i", 0.4238, 0, 0.6669], ["Cl", "8j", 0.1632, 0.2032, 0.6643]], "relaxed_in": "r²SCAN+rVV10", "before_relaxation": {"source": "a calculated one from the Alexandria database", "space_group": "C2/m", "cell": {"a": 12.327, "b": 9.008, "c": 10.539, "beta": 116.95}, "sites": [["Ge", "2a", 0, 0, 0], ["Ge", "2c", 0, 0, 0.5], ["Ge", "4i", 0.3264, 0, 0.3221], ["Ge", "4i", 0.3435, 0, 0.8204], ["Br", "4i", 0.0975, 0, 0.3001], ["Cl", "4g", 0, 0.2969, 0], ["Cl", "4i", 0.2386, 0, 0.0677], ["Cl", "4i", 0.4319, 0, 0.6635], ["Cl", "8j", 0.166, 0.1999, 0.6613]]}}, "values": {"formation_energy_eV_per_atom": -0.816, "energy_above_hull_meV_per_atom": 79, "cohesive_energy_eV_per_atom": 3.06, "band_gap_eV": 2.07, "gap_is_direct": false, "least_direct_gap_eV": 2.28, "density_g_per_cm3": 3.21, "volume_Å3_per_atom": 27.31, "magnetic_order": "none", "dimensions_of_bonding": 3, "is_polar": false, "nearest_neighbours_Å": {"Ge–Cl": 2.32, "Ge–Br": 2.68}, "neighbours": {"Ge1 and Ge2": "4 Cl at 2.62 to 2.67 Å and 2 Br at 2.80 to 2.81 Å [GeCl₄Br₂ octahedron, angles 80 to 100°]", "Ge3": "4 Cl (1 at 2.37, 2 at 2.65 and 1 at 2.89 Å) and 1 Br at 2.68 Å [1 more Cl at 3.15 Å]", "Ge4": "5 Cl (1 at 2.32, 2 at 2.67 and 2 at 2.70 Å) [GeCl₅ square pyramid; 1 more Cl at 3.20 Å]", "Br": "3 Ge (1 at 2.68, 1 at 2.80 and 1 at 2.81 Å)", "Cl1 and Cl4": "3 Ge at 2.62 to 2.70 Å", "Cl2": "2 Ge at 2.37 and 2.67 Å (101° apart)", "Cl3": "2 Ge at 2.32 and 2.89 Å (140° apart)"}, "shortest_distances_of_other_pairs_Å": {"Ge–Ge": 3.88}, "lowest_mixture_of_other_formulas": [{"formula": "GeCl4", "space_group": "P2_1/c", "share_of_atoms": 0.556, "formation_energy_eV_per_atom": -1.155, "structure_is_from": "the Materials Project"}, {"formula": "GeBrCl", "space_group": "Pnma", "share_of_atoms": 0.333, "formation_energy_eV_per_atom": -0.761, "structure_is_from": "our own calculations"}, {"formula": "Ge", "share_of_atoms": 0.111}], "energy_above_that_mixture_meV_per_atom": 79}, "notes_on_the_results": {"notes": ["Through its 0 to 2 Br and 4 to 5 Cl, each Ge shares edges with 1 to 2 Ge, and corners with 5 to 8 Ge (Ge–Cl/Br–Ge 131 to 140°).", "The formation energy is relative to diamond Ge, solid Br₂ and Cl₂ molecules.", "No moments survive from a start with parallel spins.", "The band gap is indirect, from a point near k = (0.39, 0, 0.19) to the zone-boundary point k = (0.5, 0.5, 0). The least direct gap lies at a point near k = (0.4, 0, 0.01). Here k is in the reciprocal axes of the conventional cell."], "on_the_method": {"known_error": "On compounds with a large volume per atom in our tests, it missed measured formation enthalpies by 0.06 eV per atom and volumes by 1.7% on average. Its competing phases and elements may have used any of our builds. Put on one zero, their energies agreed within 0.13 meV per atom in nine of ten, but about one magnetic run in fifty ended in another state."}}, "run_times": {"relaxation_and_ground_state": ["The learned potential PET-MAD, first guess at the structure, which DFT may not use (18 atoms): 17 s on 4 vCPUs (AMD EPYC).", "r²SCAN+rVV10 single point (18 atoms, 18 k-points, spin-polarised): 11 s on 16 vCPUs (Intel Xeon).", "r²SCAN+rVV10 relaxation, 2 runs (18 atoms): 15 s (84 k-points, 2 steps) and 17 s (18 k-points, 9 steps) on 16 vCPUs (Intel Xeon).", "r²SCAN+rVV10 single point with band energies, 3 runs (18 atoms, 18 k-points): from 10 s (bands at 30 k-points) to 19 s (bands at 67 k-points) on 16 vCPUs (Intel Xeon), summing to 40 s.", "Together these used 23 vCPU-minutes."]}}